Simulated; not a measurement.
{"film": "amorphous Nb₂O₅", "guest": "Pb", "charge": "+2", "method": "Plane-wave PAW DFT in our DFT code, at Γ, in fixed periodic cells with one added atom of the guest. Many starts were proposed by a learned potential, and r²SCAN found every structure here, with a cutoff of 330 eV, coarse grids and a held total spin. Energies are single points at those structures, with a free spin and the program's search for lower electronic states, in r²SCAN, r²SCAN+rVV10 and PBEsol at 570 eV, and in HSE06 and DD-PBE0 at 510 eV. (The cutoffs are smooth, and the program's warnings quote their upper ends, 10% higher.) Another method may prefer another site, spin or path than r²SCAN's. DD-PBE0 is PBE0 with 1/ε∞ of exact exchange, here 0.21. A full shell with a wide gap was tested for a magnetic state only in r²SCAN. There is no spin–orbit coupling, and no thermal or zero-point term. A cell's highest filled and lowest empty Kohn–Sham levels are given where they lie at the guest, shifted for its images, which can put them outside the gap.", "cells": "The film is modelled by 6 periodic cells, with no surface, which were chosen from 8 for a low energy and a wide gap. First the learned potential PET-MAD-S 1.6 quenched them from the melt at a median rate of about 60 K/ps, with springs to keep hot anions from pairing. r²SCAN, in an earlier build of our DFT code, then aged each by keeping whichever of over 100 local disturbances lowered it, and r²SCAN+rVV10 relaxed it to zero stress. This record uses 2 of them.", "check_against_measurements": "This film and charge haven't been checked. In the method's main check, which it missed, singly charged ions' barriers in SiO₂ and As₂Se₃ were about a quarter too low. Six looser comparisons were from 56% too low to 31% too high, and four disputed or doubtful measurements were missed by factors of 2 to 9.", "known_errors": "Cells' barriers scatter by a median 21% of their mean. A missed chain leaves a barrier too high, and a missed site too low. Searched twice as hard from another seed, 11 barriers under 2.8 eV moved by a mean of 7% (37% at worst). Higher ones are usually too high: 11 moved by a mean of 12% (39% at worst), mostly downwards. The RPA, at r²SCAN's structures, differed from 113 full shells' barriers by a mean of 4%, and VASP's r²SCAN from 14 barriers by 1%. In cells four times as large, 9 barriers at charge +1 moved by a mean of 1.4%, and 3 other saddles weren't found again. Real films have rarer and deeper traps, and other defects, than a few small cells do.", "film_alone": {"atoms_in_a_cell": {"Nb": 30, "O": 75}, "density_g_per_cm3": 4.68, "r²SCAN_permittivity_at_Γ_as_a_median_of_three_cells": {"static": 28.26, "optical": 4.8}, "gap_at_Γ_eV": {"r²SCAN": 3.12, "r²SCAN+rVV10": 3.12, "PBEsol": 2.72, "HSE06": 4.12, "DD-PBE0": 4.53}}, "definitions": "A cell's barrier is the highest top on the lowest chain of hops found that takes the guest from its lowest site to a site at least 10 Å away, and counts from the lowest site. The search, in r²SCAN, pulled the guest from the low sites in many directions, ran elastic bands between some of them, converged the saddles that mattered, and relaxed to both sides of each. The other methods were run only at the first site and r²SCAN's one or two highest tops, so they can miss their own highest. It's that atom's own barrier, with no field and no other defect. The charge is the whole cell's, and the barrier has no correction for its images. The film's strain energy is that of its atoms as they stand, with the guest taken away, over the untouched film. Its lasting change compares the last site with the first, each emptied and relaxed. Two of the film's atoms count as bonded up to 0.33 Å over their covalent radii's sum, unless both are Si, Ge, B or P and they share two or more N, O or C neighbours. A bond is listed as broken or made only if their distance also changes by over 0.5 Å, and a metal's contacts with metals, Si or Ge aren't listed.", "this_charge's_mean_energy_over_the_stablest_at_mid-gap_eV": {"r²SCAN": 0.0, "HSE06": 0.0}, "mean_barrier_eV": {"r²SCAN": 3.03, "r²SCAN+rVV10": 3.02, "PBEsol": 2.68, "HSE06": 3.0, "DD-PBE0": 2.99}, "methods_spread_percent_of_r²SCAN's": 12, "methods_agree_on_the_cells'_order": true, "rates": {"about": "log₁₀ of the rate a second of such a move, from each method's mean barrier, with an assumed prefactor of 10¹³ a second, no field, and the film and the charge unchanged. An error of 0.2 eV is 1.5 powers of ten at 400 °C.", "100 °C": {"r²SCAN": -27.9, "r²SCAN+rVV10": -27.8, "PBEsol": -23.2, "HSE06": -27.5, "DD-PBE0": -27.4, "r²SCAN's_slowest_and_fastest_cells": [-35.5, -20.3]}, "400 °C": {"r²SCAN": -9.7, "r²SCAN+rVV10": -9.6, "PBEsol": -7.1, "HSE06": -9.5, "DD-PBE0": -9.4, "r²SCAN's_slowest_and_fastest_cells": [-13.9, -5.5]}}, "by_cell": {"cell 1": {"search": "14 paths that a learned potential proposed, 219 pulls and 9 bands met 122 sites and 42 converged saddles, in 11,783 force calls, of which the last 5,229 gained little or nothing.", "barrier_eV": {"r²SCAN": 3.59, "r²SCAN+rVV10": 3.59, "PBEsol": 3.22, "HSE06": 3.52, "DD-PBE0": 3.51}, "r²SCAN": {"lowest_site": {"film's_bonds_changed": {"broken": {"Nb–O": 6}, "made": {"Nb–O": 4}}, "neighbours_Å": "O 2.37, O 2.39, O 2.51, O 2.67, O 2.70", "guest's_Bader_charge_e": 1.54, "cell's_moment_μB": 0, "film's_strain_energy_eV": 1.31, "atoms_within_3.6_Å_of_the_guest_xyz": "O 2.06 -0.85 -0.79; O 1.37 1.96 -0.12; O -0.06 1.15 -2.23; O -2.06 0.47 1.64; O 0.00 -2.60 -0.71; O -0.69 -2.14 1.94; O 0.19 0.27 2.99; Nb 0.67 2.84 -1.77; Nb 1.53 -2.39 -1.94; O -0.64 2.78 1.96; Nb -1.35 -0.86 3.14"}, "highest_top": {"distance_from_the_lowest_site_Å": 8.3, "film's_bonds_changed_since_then": {"broken": {"Nb–O": 4}, "made": {"Nb–O": 6}}, "neighbours_Å": "O 2.30, O 2.35, O 2.44, O 2.55, O 2.61, O 2.67, O 2.68", "guest's_Bader_charge_e": 1.41, "cell's_moment_μB": 0, "highest_filled_level": {"over_the_film's_valence_edge_eV": 0.28, "share_on_the_guest": 0.22}, "film's_strain_energy_eV": 2.47, "atoms_within_3.6_Å_of_the_guest_xyz": "O -0.37 -2.04 1.00; O 0.29 2.26 0.59; O 0.05 -1.53 -1.91; O -0.75 0.67 2.34; O 0.59 1.21 -2.23; O 1.52 -0.25 2.18; O -2.32 -1.00 -0.90; Nb -0.97 -2.66 -0.74; Nb -0.05 2.74 -1.36; Nb 1.11 1.71 2.30; O -1.99 1.94 -1.46; Nb 1.14 -2.13 2.50; Nb 0.60 -0.35 -3.51"}, "hops": [{"top_eV": 0.9, "top_is": "the highest point of a pull or a band, as no saddle converged", "neighbours_at_the_top_Å": "O 2.16, O 2.67, O 2.67", "next_site_eV": 0.13, "neighbours_there_Å": "O 2.38, O 2.39, O 2.48, O 2.64, O 2.70", "guest_moves_Å": 0.0, "film's_largest_move_Å": 0.6}, {"top_eV": 2.61, "neighbours_at_the_top_Å": "O 2.27, O 2.33, O 2.40, O 2.53, O 2.60", "next_site_eV": 0.04, "neighbours_there_Å": "O 2.38, O 2.43, O 2.62, O 2.62, O 2.67", "guest_moves_Å": 0.1, "film's_largest_move_Å": 1.9, "lesser_sites_passed": 7}, {"top_eV": 2.68, "neighbours_at_the_top_Å": "O 2.25, O 2.29, O 2.34, O 2.55", "next_site_eV": 1.02, "neighbours_there_Å": "O 2.40, O 2.43, O 2.50, O 2.58", "guest_moves_Å": 5.1, "film's_largest_move_Å": 0.5}, {"top_eV": 2.96, "neighbours_at_the_top_Å": "O 2.35, O 2.39, O 2.47, O 2.50, O 2.55, O 2.61, O 2.64", "next_site_eV": 1.96, "neighbours_there_Å": "O 2.36, O 2.43, O 2.58, O 2.61, O 2.61, O 2.62, O 2.65", "guest_moves_Å": 4.5, "film's_largest_move_Å": 1.0, "lesser_sites_passed": 2}, {"top_eV": 3.59, "neighbours_at_the_top_Å": "O 2.30, O 2.35, O 2.44, O 2.55, O 2.61, O 2.67, O 2.68", "next_site_eV": 1.2, "neighbours_there_Å": "O 2.37, O 2.45, O 2.48, O 2.56, O 2.62, O 2.63", "guest_moves_Å": 3.8, "film's_largest_move_Å": 1.1}, {"top_eV": 2.12, "neighbours_at_the_top_Å": "O 2.26, O 2.32, O 2.52, O 2.52, O 2.52", "next_site_eV": 1.21, "neighbours_there_Å": "O 2.32, O 2.43, O 2.50, O 2.51, O 2.53, O 2.55", "guest_moves_Å": 4.5, "film's_largest_move_Å": 0.4, "lesser_sites_passed": 1}], "film's_bonds_changed_at_the_end": {"broken": {"Nb–O": 4}, "made": {"Nb–O": 6}}, "lasting_change_in_the_film_eV": -0.1}}, "cell 2": {"search": "4 paths that a learned potential proposed, 233 pulls and 8 bands met 105 sites and 34 converged saddles, in 9,113 force calls, of which the last 3,954 gained little or nothing.", "barrier_eV": {"r²SCAN": 2.47, "r²SCAN+rVV10": 2.44, "PBEsol": 2.15, "HSE06": 2.47, "DD-PBE0": 2.47}, "r²SCAN": {"lowest_site": {"film's_bonds_changed": {"made": {"Nb–O": 1}}, "neighbours_Å": "O 2.26, O 2.54, O 2.55, O 2.57, O 2.71", "guest's_Bader_charge_e": 1.49, "cell's_moment_μB": 0, "film's_strain_energy_eV": 1.17, "atoms_within_3.6_Å_of_the_guest_xyz": "O -1.41 1.16 1.34; O -1.98 -0.54 -1.50; O -0.24 -2.39 0.85; O 1.05 2.17 0.89; O 0.27 1.04 -2.49; O -1.09 2.71 -0.95; O 2.43 -2.08 0.08; O 1.49 -1.21 2.75; O -2.11 -1.32 2.25; Nb -1.00 3.13 1.05; Nb 1.40 -2.74 1.68; O 2.74 -0.38 -2.24; Nb -0.96 -0.56 -3.38"}, "highest_top": {"distance_from_the_lowest_site_Å": 8.1, "film's_bonds_changed_since_then": {"broken": {"Nb–O": 7}, "made": {"Nb–O": 7}}, "neighbours_Å": "O 2.39, O 2.43, O 2.43, O 2.67, O 2.72", "guest's_Bader_charge_e": 1.48, "cell's_moment_μB": 0, "film's_strain_energy_eV": 2.36, "atoms_within_3.6_Å_of_the_guest_xyz": "O 1.20 -1.39 1.53; O -1.22 -1.90 0.88; O 1.32 0.65 -1.94; O -0.53 0.79 2.49; O 1.18 2.45 -0.06; O -1.47 0.08 -2.40; Nb -0.46 -1.31 2.68; Nb 0.36 2.48 -1.81; O -1.26 2.67 -0.96; O 3.05 0.52 0.28; O -0.58 -2.98 -1.57; Nb -1.44 -1.77 -2.77"}, "hops": [{"top_eV": 2.22, "neighbours_at_the_top_Å": "O 2.21, O 2.29, O 2.70, Nb 3.09", "next_site_eV": 1.19, "neighbours_there_Å": "O 2.28, O 2.33, O 2.37, O 2.65, O 2.69", "guest_moves_Å": 5.0, "film's_largest_move_Å": 0.8, "lesser_sites_passed": 2}, {"top_eV": 2.47, "neighbours_at_the_top_Å": "O 2.39, O 2.43, O 2.43, O 2.67, O 2.72", "next_site_eV": 1.06, "neighbours_there_Å": "O 2.38, O 2.41, O 2.46, O 2.59, O 2.66", "guest_moves_Å": 6.1, "film's_largest_move_Å": 1.6, "lesser_sites_passed": 4}], "film's_bonds_changed_at_the_end": {"broken": {"Nb–O": 8}, "made": {"Nb–O": 9}}, "lasting_change_in_the_film_eV": 0.41}}}, "run_times": ["further relaxations at one charge, in r²SCAN at the searches' cutoff, in our DFT code, 2 runs (106 atoms): 81 to 84 s each on one H100.", "a stretch of the search for hops, in r²SCAN at the searches' cutoff, in our DFT code, 4 runs (106 atoms): 332 to 653 s each on one H100.", "searches for saddles and their ends with a learned potential, and not DFT, 4 runs (106 atoms): 506 to 847 s each on one shared H100.", "saddles from proposed paths, in r²SCAN at the searches' cutoff, in our DFT code, 2 runs (106 atoms): 131 to 195 s each on one H100.", "single points in r²SCAN, with the search for lower states, in our DFT code, 7 runs (105 to 106 atoms): 138 to 864 s each on 8 vCPUs (AMD EPYC 9755).", "single points in r²SCAN, then r²SCAN+rVV10, then PBEsol, with the search for lower states, in our DFT code, 4 runs (106 atoms): 176 to 240 s each on 8 vCPUs (AMD EPYC 9755).", "single points in HSE06, then DD-PBE0, with the search for lower states, in our DFT code, 4 runs (106 atoms): 16 to 22 s each on one H100.", "relaxations of the film with the guest taken out, in r²SCAN at the searches' cutoff, in our DFT code, 2 runs (105 atoms): 231 to 312 s each on 4 vCPUs (AMD EPYC 9755)."]}